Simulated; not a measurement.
{"formula": "Ag2Mo2O7", "space_group": "P-1", "property": "band gap", "method": {"name": "HSE06, without phonons or spin–orbit coupling, but for the values that name the coupling", "program": "dft", "known_error": "In our tests on 25 oxides of early transition metals to which it gave 2 to 4 eV, HSE06 missed the measured gap, mostly an edge of absorption, by 0.4 eV on average, and was usually too wide."}, "notes": ["HSE06's band edges were sought on its k-mesh, at points where the ground state's bands lie at or near their edges, and where its own levels pointed to a narrower gap. So a place that symmetry doesn't fix is usually taken from those bands, and is only rough.", "Coordinates of k are in the reciprocal axes of the conventional cell."], "values": {"band_gap_eV": 3.09, "gap_type": "indirect", "valence_top_at": "zone-boundary point k = (0.5, 0, −0.5)", "conduction_bottom_at": "near k = (−0.43, 0.28, 0.46)", "least_direct_gap_eV": 3.12, "least_direct_gap_at": "zone-boundary point k = (0.5, 0, −0.5)", "band_gap_with_spin_orbit_eV": 3.05}, "measured": ["Measured: band gap 2.63 eV (diffuse reflectance).", "Measured: smallest direct gap 2.71 eV (diffuse reflectance)."], "structure": {"cell": {"a": 6.07, "b": 7.523, "c": 7.672, "alpha": 111.51, "beta": 92.5, "gamma": 113.14}, "sites": [["Ag", "2i", 0.2061, 0.2135, 0.2255], ["Ag", "2i", 0.2266, 0.7286, 0.5428], ["Mo", "2i", 0.2408, 0.7295, 0.0433], ["Mo", "2i", 0.3293, 0.3247, 0.7472], ["O", "2i", 0.075, 0.3789, 0.8928], ["O", "2i", 0.1388, 0.7502, 0.8383], ["O", "2i", 0.1669, 0.0537, 0.6667], ["O", "2i", 0.2501, 0.3902, 0.5647], ["O", "2i", 0.3571, 0.6409, 0.2682], ["O", "2i", 0.374, 0.9904, 0.2174], ["O", "2i", 0.4955, 0.3347, 0.0329]], "relaxed_in": "r²SCAN", "starting_structure": "a measured one from the Crystallography Open Database"}, "ground_state": {"method": "r²SCAN", "program": "dft", "energy_above_hull_meV_per_atom": 0, "band_gap_eV": 2.03, "magnetic_order": "none"}, "notes_on_the_results": {"notes": ["The gap with spin–orbit coupling is HSE06's, less the 0.04 eV that the coupling takes from the gap in r²SCAN on this structure."]}, "run_times": {"this_property": ["HSE06 single point with band energies (22 atoms, 36 k-points, bands at 2 k-points): 33 s on 16 vCPUs (AMD EPYC).", "r²SCAN+SOC single point with band energies (22 atoms, 36 k-points, with a search for the band edges over many further k-points): 19 s on 16 vCPUs (AMD EPYC).", "Together these used 14 vCPU-minutes.", "Of these, the runs added for a study of the band edges with spin–orbit coupling (methods run: r²SCAN+SOC) used 5.1 vCPU-minutes.", "A calculation may also rest on runs that weren't added for it."]}}